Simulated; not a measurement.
{"property": "adsorption energy", "adsorbate": "benzotriazole", "adsorbate_name": "benzotriazole", "adsorbate_formula": "C6H5N3", "surface": "bare Mo(110)", "series": ["Adsorption of aromatic rings on bare Mo(110), changing the ring", "Adsorption of benzotriazole on the close-packed faces of bare metals, changing the metal", "Adsorption of benzotriazole on the metals, nitrides and oxides that meet in selective deposition, changing the surface"], "definition": "The energy of the slab with one adsorbate, less those of the relaxed clean slab and the free adsorbate, so that a negative one means binding. It has no zero-point, thermal or spin–orbit term.", "method": "Plane-wave PAW DFT, with a dipole correction and Gaussian smearing of 0.2 eV, extrapolated to none. r²SCAN+rVV10 relaxed the slabs at a cutoff of 570 eV with a Γ-centred 3×3 mesh. rev-vdW-DF2 and vdW-DF2 each relaxed the lowest structure and its references again, with no search of its own (so a looser form may be lower in it) and with the slab scaled to its own lattice, at 510 eV (570 for vdW-DF2). The free adsorbate is in a box, at Γ with 0.01 eV of smearing, relaxed from a conformer that the learned potential OrbMol chose. The DFT code's cutoffs are the middle of a smooth edge, and its single points have its search for lower electronic states. The slab's runs have no spin.", "slab": "The slab was cut from the bulk crystal, with 4 atomic layers. The lowest 2 are held at the bulk's places. Its cell has 64 Mo, and one adsorbate on one side, which is 0.89 per nm².", "search": "The learned potential PET-MAD with D3 and another learned potential proposed poses from 240 starts and 64 further moves. DFT took a few steps in 8 trials, and went on to relax 2. The search was for the whole molecule, and didn't look for its reactions, whose products may lie much lower. Starts were put in contact, so a barrier may lie between the gas and a structure here.", "known_errors": "Against 16 measured energies of NH₃ and small organic molecules on Cu, Ag, Au and Pt, r²SCAN+rVV10 failed our check. It missed them by 0.22 eV on average (31% of their mean), always binding too strongly, and changes between like cases by 0.22 eV (42%). The other methods' errors in the energies were 11% in rev-vdW-DF2, 34% in vdW-DF2 and 55% in RPBE (4 cases). Against the RPA on its own structures, on Cu, Ru, Mo and TiN, r²SCAN+rVV10 bound molecules more strongly by 0.42 eV on average (44%, in 38 cases), and atoms and radicals by 0.45 eV (12%, in 17). rev-vdW-DF2 did so by 21% and 13%. In 70 random cases, two searches that were at least as thorough as this one differed by over 0.05 eV in five (by up to 1.2 eV, or about 50%), and in a sixth only one of them found a minimum with the molecule whole. So a lower structure is missed in a few per cent or more. In 25 cases, 1.3 to 2 times the area moved the energy by 0.02 eV on average (1%), and 0.19 at most. On ten metallic faces two more held layers moved CO's and O's energies by 0.06 eV on average (2%), and by 0.13 at most.", "adsorption_energy_eV": {"r²SCAN+rVV10": -4.09, "rev-vdW-DF2": -3.72, "vdW-DF2": -1.61}, "agreement": "The 3 functionals agree on the sign. They span 2.48 eV, or 61% of r²SCAN+rVV10's value.", "log10_of_the_desorption_rate_per_s": {"about": "Only an estimate, which takes the binding energy for the barrier. Its prefactor of 1e16 per second is assumed, and could be off by two or three powers of ten. Each 0.1 eV of error in the energy is about another, and r²SCAN+rVV10 mostly binds too strongly, so the true rate is probably higher, and may lie outside the range. A reaction may come first.", "150 °C": {"r²SCAN+rVV10": -33, "range_over_the_functionals": [-33, -3]}, "300 °C": {"r²SCAN+rVV10": -20, "range_over_the_functionals": [-20, 2]}}, "in_r²SCAN+rVV10": {"geometry": {"about": "A bond here is a distance within 0.4 Å of the sum of two covalent radii, or 0.3 Å with H.", "binding": "6 of its C are each bonded to 1 Mo of the surface; 2 of its N are each bonded to 1 Mo of the surface; 1 of its N is bonded to 2 Mo of the surface.", "bonds_to_the_surface": {"adsorbate C (which had bonds to 2 C and 1 N) to surface Mo": {"ang": [2.19, 2.46], "bond_index_ICOBI": [0.26, 0.21]}, "adsorbate N (which had bonds to 2 N) to surface Mo": {"ang": [2.18], "bond_index_ICOBI": [0.48]}, "adsorbate C (which had bonds to 2 C and 1 H) to surface Mo": {"ang": [2.25, 2.25, 2.4, 2.58], "bond_index_ICOBI": [0.44, 0.42, 0.27, 0.2]}, "adsorbate N (which had bonds to 1 C and 1 N) to surface Mo": {"ang": [2.22, 2.3], "bond_index_ICOBI": [0.39, 0.28]}, "adsorbate N (which had bonds to 1 C, 1 H and 1 N) to surface Mo": {"ang": [2.23], "bond_index_ICOBI": [0.35]}}, "height_of_its_lowest_N_over_the_outermost_Mo_ang": 1.71, "its_most_changed_bonds_free_and_adsorbed_ang": {"N–N": [[1.359, 1.51], [1.288, 1.409]], "C–C": [[1.38, 1.46], [1.382, 1.452], [1.394, 1.447], [1.396, 1.447]], "C–N": [[1.358, 1.435], [1.376, 1.398]]}, "largest_move_in_the_slab_but_for_H_ang": {"Mo": 0.17}, "shortest_distance_to_its_periodic_images_ang": 5.92}, "parts_of_the_energy_eV": {"straining_the_slab": 0.48, "straining_the_adsorbate": 2.44, "between_its_periodic_images_without_the_slab": 0.0, "joining_the_two_in_those_shapes": -7.01}, "rVV10's_term_within_the_whole_eV": -0.9, "bader_charges_e": {"net_on_the_adsorbate's_atoms": -1.73, "at_its_closest_bonds_before_and_after": {"adsorbate N (which had bonds to 2 N)": [-0.05, -0.37], "adsorbate N (which had bonds to 1 C, 1 H and 1 N)": [-0.84, -0.84], "adsorbate N (which had bonds to 1 C and 1 N)": [-0.53, -0.82], "adsorbate C (which had bonds to 2 C and 1 N)": [0.41, 0.26]}}, "dipole_of_the_free_adsorbate_debye": 4.06, "work_function_clean_and_covered_eV": [4.74, 3.81], "d_band_centre_of_the_clean_site_from_the_fermi_level_eV": {"Mo": -0.22}, "other_relaxed_structures": [{"binding": "1 of its N is bonded to 2 Mo of the surface; 2 of its N are each bonded to 1 Mo of the surface; 5 of its C are each bonded to 1 Mo of the surface; 1 of its C is bonded to 2 Mo of the surface.", "closest_bonds": ["adsorbate N (which had bonds to 2 N) to surface Mo, 2.15 Å", "adsorbate N (which had bonds to 1 C and 1 N) to surface Mo, 2.16 Å"], "energy_from_the_same_zero_eV": -3.88}], "structure": {"about": "In Å, from the slab's nearest atom, with z along the outward normal.", "cell_ang": [[10.891, 0.0, 0.0], [-3.63, 10.268, 0.0], [0.0, 0.0, 28.0]], "adsorbate": ["C 3.18 4.80 2.21", "C 4.27 3.87 2.27", "C 4.10 2.43 2.25", "C 2.74 1.99 2.04", "N 2.21 0.65 2.04", "N 0.72 0.80 1.89", "N 0.49 2.17 1.65", "C 1.64 2.88 2.02", "C 1.85 4.30 1.85", "H 3.27 5.75 2.71", "H 5.21 4.24 2.67", "H 4.80 1.81 2.80", "H 2.39 0.11 2.88", "H 1.00 4.95 2.12"], "nearest_atoms_of_the_slab": ["Mo 0.00 0.00 0.00", "Mo 1.83 2.66 -0.15", "Mo -0.92 2.67 0.02", "Mo 2.78 0.00 0.00", "Mo 4.59 2.58 0.07", "Mo 0.85 5.26 -0.10", "Mo 3.64 5.13 0.03", "Mo 6.38 5.17 -0.10", "Mo 5.44 0.02 -0.09", "Mo 2.73 7.77 -0.10", "Mo -1.78 5.15 -0.08", "Mo -0.02 7.74 -0.08", "Mo 7.28 2.60 -0.09", "Mo 0.90 -2.53 -0.09"]}}, "as_the_other_functionals_relaxed_it": {"rev-vdW-DF2": {"lattice_longer_by_percent": 0.1, "binding": "5 of its C are each bonded to 1 Mo of the surface; 2 of its N are each bonded to 1 Mo of the surface; 1 of its N is bonded to 2 Mo of the surface; 1 of its C is bonded to 2 Mo of the surface.", "bond_from_its_C_to_Mo_ang": 2.2}, "vdW-DF2": {"lattice_longer_by_percent": 2.7, "binding": "2 of its N are each bonded to 1 Mo of the surface; 5 of its C are each bonded to 1 Mo of the surface; 1 of its N is bonded to 2 Mo of the surface.", "bond_from_its_N_to_Mo_ang": 2.24}}, "orbital_levels_from_the_vacuum_eV": {"about": "An empty level within 1.2 eV of the vacuum is left out.", "r²SCAN+rVV10": {"free_adsorbate": {"highest_filled": -6.32, "lowest_empty": -2.14}}}, "runs_below": "They are those on the slab with its adsorbate, and any that ran out of memory. The references' had like inputs, and are left out with their warnings. The first steps were stopped after six on purpose, which the DFT code can call a failure.", "run_times": ["relaxations with a learned potential, and not DFT (78 atoms): 35 s on one shared H100.", "search for poses with the learned potential PET-MAD-S 1.6.0 and D3 (78 atoms): 836 s on 16 vCPUs (AMD EPYC).", "r²SCAN+rVV10 first steps from several poses in the DFT code, 2 runs (78 atoms): 1,786 to 2,138 s each on 8 vCPUs (AMD EPYC).", "r²SCAN+rVV10 relaxation, 2 runs (78 atoms): 463 to 869 s each on 8 vCPUs (AMD EPYC).", "run in the DFT code that needed more memory, 2 runs: 310 to 686 s each on 8 vCPUs (AMD EPYC).", "r²SCAN+rVV10 single point (78 atoms): 518 s on 16 vCPUs (AMD EPYC).", "r²SCAN+rVV10 single point (78 atoms): 490 s on 8 vCPUs (AMD EPYC).", "rev-vdW-DF2 relaxation (78 atoms): 358 s on 8 vCPUs (AMD EPYC).", "rev-vdW-DF2 single point (78 atoms): 150 s on 8 vCPUs (AMD EPYC).", "vdW-DF2 relaxation (78 atoms): 605 s on 8 vCPUs (AMD EPYC).", "vdW-DF2 single point (78 atoms): 130 s on 16 vCPUs (AMD EPYC)."]}